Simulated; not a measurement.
{"title": "Selective deposition: a molecule's loss from a full layer of OctSH [1-octanethiol] on bare W(110), by heat", "notation": "A star marks what is bound to the surface. Where an atom or a bond is called the face's, it may be the layer's.", "scope": "Only a few sorts of loss were searched, and “the by-product” is whatever leaves the layer. The molecule's going back as it came isn't among them. What a scission leaves on the metal wasn't followed further. No other isomer of what leaves was searched.", "series": [{"series": "Selective deposition: a molecule's loss from a layer of OctSH [1-octanethiol] on each surface, by heat", "what_changes": "the surface"}, {"series": "Selective deposition: a molecule's loss from a layer of each inhibitor on bare W(110), by heat", "what_changes": "the inhibitor"}], "method": {"slab": "The slab was cut from the bulk crystal, with 4 atomic layers. The lowest 2 are held at the bulk's places. Its pattern was then repeated in a wider cell. It carries a layer of C₈H₁₇S from OctSH, held by S–W bonds (OctSH → C₈H₁₇S* + ½ H₂), with 9 in the cell, or 6.1 per nm². Learned potentials proposed that packing, and it's full by our own criterion. For each sort of loss up to three molecules were tried, from the half that the potential finds better held (or the nearest pairs, for a disulfide), and the easiest is given. A weaker one may go sooner, and the last ones later. For this record DFT relaxed all but the 42 held atoms of the slab's 318 (W₈₄C₇₂H₁₅₃S₉), in a periodic cell of 12.94 by 12.94 Å at 118° (1.48 nm²) that is 35 Å high.", "dft": "Plane-wave PAW DFT, with a cutoff of 510 eV (around which the plane waves fade out), a 2×2 mesh of k-points shifted from Γ by 0.5 and 0.5 of a step, Gaussian smearing of 0.2 eV and a dipole correction. Each gas is one molecule in a box, at the same cutoff. Structures were converged on r²SCAN+rVV10's own forces, to 0.03 eV/Å unless a doubt says otherwise, by our optimiser, in which a learned potential only chooses the next point. Each energy is then a single point with a search for lower electronic states, magnetic ones included. The values in optB88-vdW, rev-vdW-DF2 and RPBE are such single points on r²SCAN+rVV10's structures, and not those methods' own minima or saddles. RPBE has no dispersion term, so can put a state that dispersion binds, as it does a large adsorbed molecule, far too high.", "search_for_reactions": "The sorts of reaction were chosen by rule, from the molecule's groups and the face's sites. Each was searched with the potential PET-MAD (PET-MAD-S 1.6, learned from r²SCAN without spin), with D3(BJ) added, from many conformers at a few sites of each kind, by climbing from half-made bonds and by driving them. DFT followed the likeliest paths of the likeliest sorts, going by their tops and by how firmly their products are held. A product is its own path's, where one was joined, and a lower one may lie at another site. A saddle has a negative curvature in DFT, and was followed down on both sides. No barrier was searched for between the layer and a path's own start. A lower path, or another reaction altogether, may exist.", "warnings": "The optimiser's points go through the program's interface for dynamics, which can warn of a trajectory's energy whenever the search jumps to an unrelated structure. A real change of electronic state at a given structure shows against its single point, and is then listed as a doubt.", "states": "All of these are r²SCAN+rVV10's, unless a key names another method. An atom's number is its place in the cell, and a bonded neighbour is any atom within about 1.3 times the sum of the covalent radii, which at a saddle can be a mere contact. Energies count from the surface before the step, with any arriving gas far away. An imaginary wavenumber is from DFT's curvature along a direction that the optimiser's model gave, so its size is a lower limit. The dipole is the whole cell's, and is positive where its positive end is on top. Lists of vibrations hold the other atoms still, and so can give a smaller imaginary one. Positions are those of the molecule and the atoms that hold it, with the vacuum along +z."}, "known_errors": ["This method's transition states missed our check against measurements: r²SCAN+rVV10 put 18 of 19, mostly of small molecules on silicon and metals, lower against the gas than experiments do, and was off by 0.38 eV on average (76% of their mean size, or 3.7 decades in a rate at 250 °C), and rev-vdW-DF2 by 0.30 eV (59%). A second check judged r²SCAN+rVV10's mean errors by pass marks that we fixed beforehand. Its measurements are mostly of small molecules, and its desorptions mostly of weakly bound ones, near 200 K. The 55 free-energy barriers to desorption from metals were 22% off, mostly too high, which passes, but is no better than guessing one value for all (rev-vdW-DF2 was 30% off, mostly too low, and misses). Without Au and Ag r²SCAN+rVV10's error is 32%, which would miss. The 31 on bare oxides and graphite were 18% off, which passes (rev-vdW-DF2 was 29% off, and misses). The 20 prefactors of desorption were 1.5 decades off, mostly too high, which only just passes, but is no better than guessing one value for all. The 16 free-energy barriers to a first reaction on metals were 26% off, mostly too low, which misses (rev-vdW-DF2 was 26% off, mostly too low, and misses). The 14 free-energy barriers to a layer's decomposition on metals were 51% off, mostly too high, which misses, and is no better than guessing one value for all (rev-vdW-DF2 was 50% off, and misses). The worst was four times too high, in a perfect layer that left its fragments no free site, and 3 more layers gave no value. The 10 chances that a precursor reacts at a collision were 4.2 decades off, too high in 8, which misses, and is no better than guessing one value for all (rev-vdW-DF2 was 4.0 decades off, too high in 8, and misses). About half of those references are our estimates from the dose that saturates a face, whereas the calculation is for its best site. The 12 chances that H₂ or CH₄ reacts at a collision with a metal were 1.6 decades off, too high in 12, which passes (rev-vdW-DF2 was 1.0 decades off, too high in 10, and passes). The 43 full layers' densities were 27% off, which misses. On metals the outcome was right for 42 of 43 molecules that react on heating, and 18 of 27 that leave whole, which misses. Another 5 of its slowest cases hadn't ended. No rate was checked for a precursor of Mo, Ru or Hf, on a native oxide, or for any precursor on a layer.", "Outside the rates, energies are electronic ones, extrapolated to no smearing, with no zero-point, thermal or entropy terms and no spin–orbit coupling. They hold for this slab and coverage, and the slab's size wasn't varied for this case.", "The layer is one small, perfect patch, and its neighbours' rearranging adds noise to every energy. A molecule beside a gap, a step or an earlier loss may go much sooner. One that has made further bonds to the face or to its neighbours, which this layer leaves out, may go much later.", "These are calculated steps on ideal slabs, and no forecast of whether or where a film grows, even where the methods agree. A rule that we built on such steps called 22 of 50 published cases of selective deposition rightly (44%), where always saying “no selectivity” gets 25."], "doubts": ["Some of these results are doubtful; see the notes after them."], "reactions": [{"sort": "S–C scission", "equation": "C₈H₁₇S* → C₈H₁₇* + S*", "reacting_bonds": {"where_the_path's_search_began": "with the C brought to a W atom bonded to one S and ten W, for the third molecule that was tried", "bonds_to_break": ["S275–C274"], "pairs_that_the_search_drew_together": ["C274–W80"]}, "outcome": "One saddle was found on the path.", "values": [{"quantity": "energy of the highest saddle, from the surface before it", "eV": {"r²SCAN+rVV10": 0.7, "optB88-vdW": 0.62, "rev-vdW-DF2": 0.62, "RPBE": 0.73}, "agreement": "The slab's 3 methods with dispersion agree on the sign, and span 0.08 eV, or 11% of r²SCAN+rVV10's value. RPBE, without dispersion, has the same sign as r²SCAN+rVV10."}, {"quantity": "reaction energy with all the products on the surface, from the surface before it", "eV": {"r²SCAN+rVV10": 0.29, "optB88-vdW": 0.24, "rev-vdW-DF2": 0.25, "RPBE": 0.48}, "agreement": "The slab's 3 methods with dispersion agree on the sign, and span 0.05 eV, or 17% of r²SCAN+rVV10's value. RPBE, without dispersion, has the same sign as r²SCAN+rVV10."}], "states": [{"state": "the path's start", "is": "a minimum", "energy_eV": 0.08, "lengths_Å": {"S275–C274": 1.89, "C274–W80": 4.06}}, {"state": "the saddle", "is": "a saddle", "energy_eV": 0.7, "lengths_Å": {"S275–C274": 2.54, "C274–W80": 4.2}, "imaginary_wavenumber_per_cm": 130, "bonded_neighbours_Å": {"W80": "S275 2.38, 10 W at 2.67 to 3.25", "C274": "H292 1.09, H291 1.09, C273 1.51", "S275": "W80 2.38, W76 2.38, W75 2.55, W81 2.93"}, "bader_charges_e": {"W80": 0.2, "C274": -0.19, "S275": -0.86}, "work_function_eV": 3.1, "dipole_e_Å": 1.6}, {"state": "the path's end", "is": "a minimum", "energy_eV": 0.29, "lengths_Å": {"S275–C274": 3.02, "C274–W80": 4.0}, "bonded_neighbours_Å": {"W80": "S275 2.38, 10 W at 2.64 to 3.26", "C274": "H292 1.09, H291 1.09, C273 1.54, W75 2.32", "S275": "W80 2.38, W76 2.38, W81 2.47, W75 2.84"}, "bader_charges_e": {"W80": 0.19, "C274": -0.33, "S275": -0.91}, "work_function_eV": 3.11, "dipole_e_Å": 1.59, "other_bonds_since_the_reactants": "W75–C274 and W81–S275 formed"}], "vibrations_at_its_top": {"method": "r²SCAN+rVV10, harmonic, with imaginary wavenumbers written as negative", "moving_atoms": "CH2SW", "zero_point_energy_less_the_reactants_eV": -0.06, "wavenumbers_per_cm": [3185, 3087, 1417, 1060, 824, 697, 542, 379, 320, 277, 242, 178, 135, 135, -77]}, "positions_Å": {"the saddle": "W75 -2.49 -1.06 12.79; W76 -2.74 1.66 12.61; W80 0.04 -0.02 12.61; W81 -0.20 2.71 12.65; C273 -2.09 -0.44 16.95; C274 -2.55 -1.17 15.71; S275 -1.44 0.67 14.34; H291 -3.63 -1.19 15.60; H292 -2.09 -2.14 15.59", "the path's end": "W75 -2.48 -1.04 13.07; W76 -2.77 1.62 12.61; W80 0.02 -0.06 12.61; W81 -0.19 2.73 12.65; C273 -2.11 -0.43 16.56; C274 -2.62 -1.26 15.37; S275 -1.15 1.15 14.29; H291 -3.70 -1.35 15.50; H292 -2.22 -2.27 15.51"}}, {"sort": "loss of an alkene", "equation": "C₈H₁₇S* → C₈H₁₆ + SH*", "outcome": "DFT joined no sound path from the reactants to the product. A further search near the proposed top found a saddle.", "doubts": ["Some of these results are doubtful; see the notes after them."], "values": [{"quantity": "energy of the highest saddle, from the surface before it", "eV": {"r²SCAN+rVV10": 2.07, "optB88-vdW": 2.18, "rev-vdW-DF2": 2.08, "RPBE": 2.25}, "agreement": "The slab's 3 methods with dispersion agree on the sign, and span 0.11 eV, or 5% of r²SCAN+rVV10's value. RPBE, without dispersion, has the same sign as r²SCAN+rVV10."}], "states": [{"state": "the saddle", "lengths_Å": {"H264–S249": 1.54, "S249–C248": 3.24, "C247–H264": 1.56}, "imaginary_wavenumber_per_cm": 880, "bonded_neighbours_Å": {"C247": "H263 1.09, C248 1.36, C246 1.50", "C248": "H266 1.08, H265 1.08, C247 1.36", "S249": "H264 1.54, W79 2.36, W78 2.42, W83 2.65, W74 2.81", "H264": "S249 1.54"}, "bader_charges_e": {"C247": -0.1, "C248": -0.08, "S249": -0.85, "H264": 0.15}, "work_function_eV": 2.65, "dipole_e_Å": 1.97}], "notes_on_the_results": {"doubts": ["Its saddle is that of one stage of the reaction, and wasn't joined to the reactants and the product, so a higher one may lie on the way.", "The surface after the step isn't the equation's product, since H134–S119 parted again as it relaxed."]}}], "rates": {"about": "Rates are by transition-state theory, from each named method's energies on r²SCAN+rVV10's structures, with a value for each temperature. The spread is the range of the methods' logarithms. rev-vdW-DF2 and optB88-vdW are close kin, so their agreement shows little. Gases are ideal, with their translation, rigid rotation, symmetry number and spin. Calculated vibrations are r²SCAN+rVV10's harmonic ones, of the whole molecule and of the surface's light atoms that it engages. A small imaginary one counts as real, and any under 50 cm⁻¹ is raised to that. Estimated vibrations come from a rule of ours, which turns a gas's rigid motions into soft vibrations and is fitted to calculated ones, so their prefactors are only typical ones. On 919 calculated states, most of them outside that fit, it misses the free energy's thermal part by 12% on average (about 13-fold in a rate at 280 °C), and by far more with bulky ligands, so it's shifted to match a like calculated state where there is one. Every site is taken to cover 0.2 nm², to match the calculated one, to ignore its neighbours and to trap each molecule that strikes it while it's empty. Desorption follows from that by detailed balance. “At once” marks a constant over kT/h, about 10¹³ s⁻¹, where this theory fails and no spread is given. A reaction's rate is how fast an unreacted site is converted for good, if that were its only reaction. A product can fall back until its by-product leaves, or until a further step uses it up, which is assumed to take a second. Only the time that a site spends unreacted is counted, so a rate can exceed that step's. A layer's group that leaves as a molecule counts as lost only once it's in the gas. Tunnelling, other conformers and a weakly bound molecule's free gliding are left out, so the spread isn't the whole error. These are single steps on an ideal face, and not rates of growth.", "celsius": [150, 250, 350, 450], "reactions": [{"equation": "C₈H₁₇S* → C₈H₁₇* + S*", "note": "By r²SCAN+rVV10 at 150 °C its product mostly falls back, so its rate rests on the assumed further step, and would be higher if that is quicker, as when its parts move apart on the metal or one of them desorbs.", "vibrations": "calculated and estimated", "over_its_transition_state": {"log10_prefactor_per_second_at_250_C": 13.1, "arrhenius_activation_energy_eV_at_250_C": {"r²SCAN+rVV10": 0.68, "rev-vdW-DF2": 0.59, "optB88-vdW": 0.59}, "log10_rate_constant_per_second": {"r²SCAN+rVV10": [5.0, 6.6, 7.6, 8.4], "rev-vdW-DF2": [6.0, 7.4, 8.3, 9.0], "optB88-vdW": [6.1, 7.4, 8.3, 9.0], "spread": [1.1, 0.8, 0.7, 0.6]}}, "log10_reverse_rate_constant_per_second": {"r²SCAN+rVV10": [8.1, 9.1, 9.8, 10.3], "rev-vdW-DF2": [8.6, 9.5, 10.1, 10.6], "optB88-vdW": [8.4, 9.4, 10.1, 10.5], "spread": [0.5, 0.4, 0.3, 0.3]}, "log10_rate_of_first_reaching_its_product_per_site_per_second": {"r²SCAN+rVV10": [5.0, 6.6, 7.6, 8.4], "rev-vdW-DF2": [6.0, 7.4, 8.3, 9.0], "optB88-vdW": [6.1, 7.4, 8.3, 9.0], "spread": [1.1, 0.8, 0.7, 0.6]}, "log10_rate_per_site_per_second_if_it_were_the_only_reaction": {"r²SCAN+rVV10": [-3.0, -2.5, -2.2, -1.9], "rev-vdW-DF2": [-2.5, -2.1, -1.8, -1.6], "optB88-vdW": [-2.4, -2.0, -1.7, -1.6], "spread": [0.6, 0.5, 0.5, 0.3]}}, {"equation": "C₈H₁₇S* → C₈H₁₆ + SH*", "note": "Its final products' energy isn't known, so it has no rate."}]}, "notes_on_the_results": {"doubts": ["In C₈H₁₇S* → C₈H₁₇* + S* nothing was followed to the gas. Its products lie where the path ended, which may be far above their lowest places. So the molecule may decompose nearly as fast as it crosses that top."]}, "run_times": ["r²SCAN+rVV10 relaxation, with the learned potential PET-MAD choosing the steps, 3 runs (294 to 318 atoms): 728 to 1,587 s each on 16 vCPUs (AMD EPYC, Intel Xeon).", "r²SCAN+rVV10 single point, with a search for lower electronic states, 7 runs (294 to 318 atoms): 1,693 to 5,827 s each on 16 vCPUs (AMD EPYC, Intel Xeon).", "search for the step's paths with the learned potential PET-MAD and D3(BJ), 2 runs (318 atoms): 6,167 to 6,315 s each on 32 vCPUs (Intel Xeon).", "r²SCAN+rVV10 search for saddles and their ends in the DFT code, with the learned potential PET-MAD choosing the steps, 2 runs (318 atoms): 6,022 to 35,727 s each on 16 vCPUs (AMD EPYC, Intel Xeon).", "rev-vdW-DF2 single point, with a search for lower electronic states, 3 runs (294 to 318 atoms): 803 to 3,042 s each on 16 vCPUs (AMD EPYC, Intel Xeon).", "optB88-vdW single point, with a search for lower electronic states, 3 runs (294 to 318 atoms): 1,180 to 2,779 s each on 16 vCPUs (AMD EPYC, Intel Xeon).", "RPBE single point, with a search for lower electronic states, 3 runs (294 to 318 atoms): 1,159 to 3,011 s each on 16 vCPUs (Intel Xeon).", "rev-vdW-DF2 single points on 2 structures in the DFT code, with a search for lower electronic states (318 atoms): 5,491 s on 16 vCPUs (Intel Xeon).", "optB88-vdW single points on 2 structures in the DFT code, with a search for lower electronic states (318 atoms): 3,001 s on 16 vCPUs (AMD EPYC).", "RPBE single points on 2 structures in the DFT code, with a search for lower electronic states (318 atoms): 5,322 s on 16 vCPUs (Intel Xeon).", "search for the lowest product with the learned potential PET-MAD and D3(BJ) (318 atoms): 976 s on 32 vCPUs (AMD EPYC).", "r²SCAN+rVV10 relaxation of a molecule in the DFT code, with the learned potential PET-MAD choosing the steps (24 atoms): 54 s on 8 vCPUs (AMD EPYC).", "r²SCAN+rVV10 single point of a molecule in the DFT code, with a search for lower electronic states (24 atoms): 71 s on 8 vCPUs (AMD EPYC).", "r²SCAN+rVV10 search near a path's top in the DFT code, with the learned potential PET-MAD choosing the steps (318 atoms): 5,171 s on 16 vCPUs (Intel Xeon).", "rev-vdW-DF2 single point of a molecule in the DFT code, with a search for lower electronic states (24 atoms): 25 s on 8 vCPUs (AMD EPYC).", "optB88-vdW single point of a molecule in the DFT code, with a search for lower electronic states (24 atoms): 29 s on 8 vCPUs (AMD EPYC).", "RPBE single point of a molecule in the DFT code, with a search for lower electronic states (24 atoms): 14 s on 8 vCPUs (AMD EPYC).", "r²SCAN+rVV10 force constants by finite differences in the DFT code, 2 runs (318 atoms): 2,976 to 3,704 s each on 16 vCPUs (Intel Xeon)."]}